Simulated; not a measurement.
{"formula": "Cr3Si", "space_group": "Pm-3n", "property": "the elastic constants, and the bulk, shear and Young's moduli", "method": {"name": "small strains, starting from the crystal as relaxed in optB86b-vdW", "program": "VASP 6.6.1", "run_in": "optB86b-vdW", "as_run": ["VASP strained the relaxed crystal, in optB86b-vdW."], "in_general": "The cell is strained slightly along each independent direction, its atoms are relaxed, and the elastic constants are read from the stresses, in the ground state's own method and magnetic order. The moduli are Hill's means for a dense polycrystal at 0 K. They say how a perfect crystal gives at first, and nothing of when it yields or breaks. Our DFT code, VASP or ABINIT gives the forces and stresses, and our own scripts fit the constants to them. Outside our DFT code they also relax the atoms, and they correct VASP's stress for its cutoff."}, "notes": ["VASP strained the relaxed crystal, in optB86b-vdW."], "structure": {"cell": {"a": 4.49}, "sites": [["Cr", "6c", 0.25, 0, 0.5], ["Si", "2a", 0, 0, 0]], "relaxed_in": "optB86b-vdW", "starting_structure": "a measured one from the Crystallography Open Database"}, "values": {"bulk_modulus_in_GPa": 256, "shear_modulus_in_GPa": 158, "Young's_modulus_in_GPa": 393}, "notes_on_the_results": {"notes": ["Elastic constants in GPa (atoms relaxed under strains of about 2%): C₁₁ = 497, C₁₂ = 136, C₄₄ = 144.", "A polycrystal, by Hill's mean: bulk modulus 256 GPa, shear modulus 158 GPa, Young's modulus 393 GPa, Poisson's ratio 0.24."]}, "run_times": {"this_calculation": ["The learned potential PET-OMat, finite-difference Hessian to precondition DFT's relaxation, 2 runs (8 atoms): 10 s each on 4 vCPUs (AMD EPYC).", "VASP, optB86b-vdW relaxation in a fixed cell for the elastic constants, 2 runs (8 atoms, 15×15×15 k-mesh, 3 steps): 14 to 15 min each on 16 vCPUs.", "Together these used 7.9 vCPU-hours."]}}